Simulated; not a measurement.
{"formula": "Mg3TeSe2", "space_group": "Cc", "property": "Raman spectrum", "method": {"name": "harmonic modes at Γ, from force constants by displacements in r²SCAN+rVV10, and Born charges and Raman tensors by perturbation theory in r²SCAN, with Placzek's formula for a powder's areas at 532 nm and 300 K, off resonance", "program": "The DFT code, with our own scripts for the modes, their symmetries and their areas", "known_error": "In our tests on 40 insulators, half of 110 measured Raman lines were met within 1.4%, and nine in ten within 7%; the line of largest area was the one that is measured strongest in 8 of 10 crystals (whose spectra we took from memory), and no efficiency was set against a measured one."}, "notes": ["Strongest means of largest area. Widths aren't calculated, and a narrow line may stand taller.", "Only a few kinds of bond are examined in naming a mode's motion, so it may also stretch others.", "The values leave out spin–orbit coupling.", "The remaining notes are on the crystal's structure and ground state.", "The gap in r²SCAN+rVV10 is typically 20 to 30% too narrow, by our tests.", "With spin–orbit coupling a gap in r²SCAN+rVV10 is usually too narrow, so it needn't be nearer the real one than the gap without."], "caution": "Some of these results are doubtful; see the notes after them.", "values": {"lines_allowed_by_symmetry": 33, "strongest_line_cm-1": 276, "strongest_line_percent_of_area": 23, "strongest_line_efficiency_1e-9_per_cm_per_sr": 34, "total_efficiency_1e-9_per_cm_per_sr": 140, "lines": [{"frequency_cm-1": 48, "symmetry": "A″", "area_percent_of_strongest": null, "kinetic_energy_and_motion": "Te 50%, Se 31%, Mg 19%"}, {"frequency_cm-1": 50, "symmetry": "A′", "area_percent_of_strongest": null, "kinetic_energy_and_motion": "Te 43%, Se 38%, Mg 19%"}, {"frequency_cm-1": 62, "symmetry": "A″", "area_percent_of_strongest": 3, "kinetic_energy_and_motion": "Te 51%, Se 30%, Mg 19%"}, {"frequency_cm-1": 68, "symmetry": "A′", "area_percent_of_strongest": 3, "kinetic_energy_and_motion": "Se 45%, Te 34%, Mg 21%"}, {"frequency_cm-1": 77, "symmetry": "A′", "area_percent_of_strongest": "<1", "kinetic_energy_and_motion": "Se 57%, Te 21%, Mg 21%"}, {"frequency_cm-1": 78, "symmetry": "A″", "area_percent_of_strongest": "<1", "kinetic_energy_and_motion": "Se 58%, Mg 22%, Te 20%"}, {"frequency_cm-1": 95, "symmetry": "A″", "area_percent_of_strongest": 4, "kinetic_energy_and_motion": "Se 45%, Te 37%, Mg 18%"}, {"frequency_cm-1": 97, "symmetry": "A′", "area_percent_of_strongest": 11, "kinetic_energy_and_motion": "Se 50%, Te 30%, Mg 20%"}, {"frequency_cm-1": 103, "symmetry": "A′", "area_percent_of_strongest": 5, "kinetic_energy_and_motion": "Se 54%, Te 26%, Mg 20%"}, {"frequency_cm-1": 105, "symmetry": "A″", "area_percent_of_strongest": 2, "kinetic_energy_and_motion": "Se 56%, Te 24%, Mg 20%"}, {"frequency_cm-1": 143, "symmetry": "A″", "area_percent_of_strongest": 6, "kinetic_energy_and_motion": "Se 65%, Te 30%"}, {"frequency_cm-1": 144, "symmetry": "A′", "area_percent_of_strongest": 29, "kinetic_energy_and_motion": "Se 71%, Te 25%"}, {"frequency_cm-1": 147, "symmetry": "A′", "area_percent_of_strongest": 5, "kinetic_energy_and_motion": "Se 81%"}, {"frequency_cm-1": 150, "symmetry": "A″", "area_percent_of_strongest": 4, "kinetic_energy_and_motion": "Se 84%"}, {"frequency_cm-1": 160, "symmetry": "A″", "area_percent_of_strongest": 2, "kinetic_energy_and_motion": "Se 89%"}, {"frequency_cm-1": 242, "symmetry": "A′", "area_percent_of_strongest": 19, "kinetic_energy_and_motion": "Mg 84%"}, {"frequency_cm-1": 245, "symmetry": "A″", "area_percent_of_strongest": 8, "kinetic_energy_and_motion": "Mg 82%"}, {"frequency_cm-1": 247, "symmetry": "A″", "area_percent_of_strongest": 13, "kinetic_energy_and_motion": "Mg 83%"}, {"frequency_cm-1": 251, "symmetry": "A′", "area_percent_of_strongest": 23, "kinetic_energy_and_motion": "Mg 83%"}, {"frequency_cm-1": 254, "symmetry": "A′", "area_percent_of_strongest": 28, "kinetic_energy_and_motion": "Mg 83%"}, {"frequency_cm-1": 258, "symmetry": "A″", "area_percent_of_strongest": 12, "kinetic_energy_and_motion": "Mg 86%"}, {"frequency_cm-1": 262, "symmetry": "A′", "area_percent_of_strongest": 16, "kinetic_energy_and_motion": "Mg 77%, Se 22%; stretches Mg–Se"}, {"frequency_cm-1": 265, "symmetry": "A″", "area_percent_of_strongest": 10, "kinetic_energy_and_motion": "Mg 79%, Se 20%; stretches Mg–Se"}, {"frequency_cm-1": 266, "symmetry": "A′", "area_percent_of_strongest": 12, "kinetic_energy_and_motion": "Mg 78%, Se 22%; stretches Mg–Se"}, {"frequency_cm-1": 269, "symmetry": "A″", "area_percent_of_strongest": 12, "kinetic_energy_and_motion": "Mg 80%, Se 19%; stretches Mg–Se"}, {"frequency_cm-1": 270, "symmetry": "A′", "area_percent_of_strongest": 17, "kinetic_energy_and_motion": "Mg 78%, Se 21%; stretches Mg–Se"}, {"frequency_cm-1": 271, "symmetry": "A″", "area_percent_of_strongest": 1, "kinetic_energy_and_motion": "Mg 84%, Se 15%; stretches Mg–Se"}, {"frequency_cm-1": 276, "symmetry": "A′", "area_percent_of_strongest": 100, "kinetic_energy_and_motion": "Mg 91%; stretches Mg–Se"}, {"frequency_cm-1": 277, "symmetry": "A″", "area_percent_of_strongest": 25, "kinetic_energy_and_motion": "Mg 84%; stretches Mg–Se"}, {"frequency_cm-1": 277, "symmetry": "A′", "area_percent_of_strongest": 52, "kinetic_energy_and_motion": "Mg 80%, Se 20%; stretches Mg–Se"}, {"frequency_cm-1": 295, "symmetry": "A″", "area_percent_of_strongest": "<1", "kinetic_energy_and_motion": "Mg 95%; stretches Mg–Se"}, {"frequency_cm-1": 297, "symmetry": "A′", "area_percent_of_strongest": 3, "kinetic_energy_and_motion": "Mg 97%; stretches Mg–Se"}, {"frequency_cm-1": 299, "symmetry": "A″", "area_percent_of_strongest": "<1", "kinetic_energy_and_motion": "Mg 97%; stretches Mg–Se"}], "optical_modes_by_where_symmetry_allows_them": {"Raman and infrared": "16A′ + 17A″"}, "mean_electronic_permittivity": 4.54}, "structure": {"cell": {"a": 7.461, "b": 12.939, "c": 7.452, "beta": 109.3}, "sites": [["Mg", "4a", 0, 0.0824, 0], ["Mg", "4a", 0.0262, 0.239, 0.5018], ["Mg", "4a", 0.031, 0.4057, 0.0222], ["Te", "4a", 0.3934, 0.086, 0.1308], ["Se", "4a", 0.3928, 0.2544, 0.6339], ["Se", "4a", 0.3947, 0.4175, 0.1332]], "relaxed_in": "r²SCAN+rVV10", "starting_structure": "a calculated one from the Alexandria database"}, "ground_state": {"method": "r²SCAN+rVV10", "program": "dft", "energy_above_hull_meV_per_atom": 27, "magnetic_order": "none"}, "notes_on_the_results": {"notes": ["Its lines under 50 cm⁻¹ aren't counted among the strongest, in the shares or in the efficiencies. They lie close to the laser's own line, and their areas go nearly as the inverse square of an unsure frequency. As calculated, and in percent of the strongest line above 50 cm⁻¹, those areas are under 1 at 48 and 3 at 50 cm⁻¹.", "A spectrum might not resolve the strongest and the lines at 277.2 and 277.2 cm⁻¹. As one line, they would have an efficiency of 59.8 × 10⁻⁹ per cm and steradian, but only vibrations that symmetry makes equal count as one line here.", "In the vibration at 276 cm⁻¹, with the largest move of an atom taken as 0.1 Å, the first-order changes of length include −0.06 to +0.09 Å for Mg–Se (2.57 to 2.59 Å long, and changing most at 2.57) and −0.08 to −0.03 Å for Mg–Te (2.76 to 2.78 Å long, and changing most at 2.76).", "For the three strongest lines above 50 cm⁻¹, the sites with at least 15% of the kinetic energy are: Mg3 (55%) and Mg2 (24%) in the A′ line at 276 cm⁻¹; Mg3 (43%), Mg1 (20%) and Mg2 (17%) in the A′ line at 277 cm⁻¹; Se2 (45%), Se1 (26%) and Te (25%) in the A′ line at 144 cm⁻¹. An element's sites are numbered in the structure's order.", "With a least direct gap of only 2.97 eV in r²SCAN+rVV10, the Raman strengths are rough, and in our test a gap of 1.2 eV gave ZnO the wrong strongest line. They grow fast as a gap narrows, so any error in the gap shows in them, and a laser of 2.33 eV that is near the real gap, or above it, gives other strengths, by resonance.", "Polar modes are given at their transverse frequencies, with only the Raman area that is scattered within about 15 cm⁻¹ of those. Their longitudinal and oblique waves scatter at other frequencies, up to 329 cm⁻¹, and are left out of the lines, the total and the shares.", "A separate calculation of its harmonic spectrum, by frozen waves, found no imaginary mode at its own wavevectors."]}, "run_times": {"this_property": ["r²SCAN+rVV10 finite-difference Γ-point phonons with their ground state (12 atoms, 60 k-points): 4.0 min on 16 vCPUs (AMD EPYC).", "r²SCAN DFPT permittivity and Born charges with their ground state (12 atoms, 60 k-points, further k-points of its own for the field's response): 62 s on 16 vCPUs (AMD EPYC).", "r²SCAN DFPT Raman tensors and χ⁽²⁾ with their ground state (12 atoms, 3×3×3 k-mesh, 5×5×5 k-mesh for the density and further k-points of its own for the field's response): 4.5 min on 16 vCPUs (AMD EPYC).", "Together these used 2.5 vCPU-hours."]}}